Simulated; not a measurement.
{"formula": "CsK2In3F12", "space_group": "R-3m", "property": "spin–orbit splittings at the band edges", "method": {"name": "r²SCAN with spin–orbit coupling", "program": "dft", "known_error": "In our tests on 11 semiconductors with no atom heavier than tellurium, r²SCAN's split-off energies were typically 5% under the measured ones (in Carrier and Wei, arXiv:cond-mat/0403409), while its gaps are usually too narrow, and its spin splittings have had only one test against measurement (Sakano et al., arXiv:1205.3005)."}, "notes": ["The bands, and so the gap, were made self-consistent with spin–orbit coupling, with no atom moved.", "The crystal has an inversion, which with time reversal keeps every level twofold, so no band's spins are split.", "Coordinates of k are in the reciprocal axes of the conventional cell.", "The remaining notes are on the crystal's structure and ground state.", "The gap of a halide in r²SCAN is typically 25 to 35% too narrow, by our tests."], "values": {"r²SCAN_gap_without_the_coupling_eV": 5.36, "r²SCAN_gap_with_the_coupling_eV": 5.32, "valence_top_at": "zone-boundary point k = (0, 0, 1.5)", "conduction_bottom_at": "Γ", "valence_spin_splitting_meV": 0, "valence_spin_splitting_coefficient_α_eV_Å": 0, "conduction_spin_splitting_meV": 0, "conduction_spin_splitting_coefficient_α_eV_Å": 0}, "structure": {"cell": {"a": 7.98, "c": 19.029}, "sites": [["Cs", "3a", 0, 0, 0], ["K", "6c", 0, 0, 0.3615], ["In", "9d", 0.5, 0, 0.5], ["F", "18h", 0.1264, 0.8736, 0.1452], ["F", "18h", 0.1347, 0.8653, 0.73]], "relaxed_in": "r²SCAN", "starting_structure": "a calculated one from the Alexandria database"}, "ground_state": {"method": "r²SCAN", "program": "dft", "energy_above_hull_meV_per_atom": 51, "magnetic_order": "none"}, "notes_on_the_results": {"notes": ["Without the coupling, neither edge is a threefold level that lies clear of the other bands, so no split-off energy is given."]}, "run_times": {"this_property": ["r²SCAN+SOC single point with band energies (18 atoms, 3×3×3 k-mesh, with a search for the band edges over many further k-points): 12 s on 16 vCPUs (Intel Xeon)."]}}